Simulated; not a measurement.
{"formula": "Ta3W4Mo2", "space_group": "P-3m1", "property": "relaxed structure and formation energy", "method": {"name": "r²SCAN", "program": "dft", "known_error": "On alloys and other crystals with few anions or none in our tests, it missed measured formation enthalpies by 0.05 eV per atom and volumes by 1.5% on average. Its competing phases and elements may have used any of our builds. Put on one zero, their energies agreed within 0.13 meV per atom in nine of ten, but about one magnetic run in fifty ended in another state."}, "notes": ["A learned potential took the relaxation's first steps, and DFT finished it. No distortion of lower symmetry was looked for, except any that an order of spins or orbitals brings, so the crystal may be unstable against one.", "The values with spin–orbit coupling rest on a further run, with no atom moved. All the others leave it out.", "The hull is built from a list of measured and predicted phases of these elements, in the same method. Most of those were relaxed by a learned potential and then loosely by DFT, which in a few left the potential's cell as it was.", "In our tests the cohesive energies of 22 transition metals missed by 0.4 eV per atom on average, and a compound carries its elements' errors in proportion.", "The states at the Fermi level are averaged over about 0.1 eV.", "A label such as Ta1 counts that element's sites, in the structure's order.", "The formation energy is relative to bcc Ta, bcc W and bcc Mo.", "Our list of phases has no other structure of this formula, so none was compared."], "values": {"formation_energy_eV_per_atom": -0.08, "energy_above_hull_meV_per_atom": 70, "cohesive_energy_eV_per_atom": 7.52, "band_gap_eV": 0.0, "states_at_fermi_level_per_eV_per_atom": 0.4, "unenhanced_sommerfeld_coefficient_mJ_per_K2_per_mol_of_atoms": 0.95, "density_g_per_cm3": 16.54, "volume_Å3_per_atom": 16.4, "magnetic_order": "none", "formation_energy_with_spin_orbit_eV_per_atom": -0.077, "band_gap_with_spin_orbit_eV": 0.0, "states_at_fermi_level_with_spin_orbit_per_eV_per_atom": 0.39, "dimensions_of_bonding": 3, "is_polar": false, "nearest_neighbours_Å": {"W–Mo": 2.73, "Ta–W": 2.75, "W–W": 2.76}, "neighbours": {"Ta1": "8 W at 2.77 Å and 6 Mo at 3.18 Å", "Ta2": "7 W (1 at 2.75, 3 at 2.77 and 3 at 3.21 Å), 3 Ta at 2.79 Å and 4 Mo (1 at 2.81 and 3 at 3.21 Å)", "W1": "4 W (1 at 2.76 and 3 at 3.21 Å), 7 Ta (4 at 2.77 and 3 at 3.21 Å) and 3 Mo at 2.79 Å", "W2": "4 Mo (1 at 2.73 and 3 at 2.77 Å), 4 Ta (1 at 2.75 and 3 at 2.77 Å) and 6 W (3 at 3.20 and 3 at 3.21 Å)", "Mo": "7 W (1 at 2.73, 3 at 2.77 and 3 at 2.79 Å) and 7 Ta (1 at 2.81, 3 at 3.18 and 3 at 3.21 Å)"}, "lowest_mixture_of_other_formulas": [{"formula": "Ta3W2Mo3", "space_group": "Immm", "share_of_atoms": 0.593, "formation_energy_eV_per_atom": -0.181, "structure_is_by_analogy": true}, {"formula": "TaW2", "space_group": "I4/mmm", "share_of_atoms": 0.259, "formation_energy_eV_per_atom": -0.119, "structure_is_from": "OQMD"}, {"formula": "TaW5", "space_group": "Cmmm", "share_of_atoms": 0.148, "formation_energy_eV_per_atom": -0.076, "structure_is_from": "Alexandria"}], "energy_above_that_mixture_meV_per_atom": 70}, "structure": {"cell": {"a": 4.531, "c": 8.3}, "sites": [["Ta", "1a", 0, 0, 0], ["Ta", "2d", "1/3", "2/3", 0.4423], ["W", "2c", 0, 0, 0.3339], ["W", "2d", "1/3", "2/3", 0.1108], ["Mo", "2d", "1/3", "2/3", 0.7814]], "relaxed_in": "r²SCAN", "before_relaxation": {"source": "a calculated one from the Alexandria database", "space_group": "P-3m1", "cell": {"a": 4.544, "c": 8.376}, "sites": [["Ta", "1a", 0, 0, 0], ["Ta", "2d", "1/3", "2/3", 0.442], ["W", "2c", 0, 0, 0.3335], ["W", "2d", "1/3", "2/3", 0.1109], ["Mo", "2d", "1/3", "2/3", 0.7811]]}}, "notes_on_the_results": {"notes": ["No lower state came from starting with parallel spins."]}, "run_times": {"relaxation_and_ground_state": ["The learned potential PET-MAD, first guess at the structure, which DFT may not use (9 atoms): 15 s on 4 vCPUs (AMD EPYC).", "r²SCAN single point, 5 runs (9 atoms): from 7 s (243 k-points, light settings) to 16 s (726 k-points) on 4 vCPUs (AMD EPYC), summing to 60 s.", "r²SCAN relaxation, 2 runs (9 atoms): 9 s (320 k-points, 6 steps) and 11 s (726 k-points, 5 steps) on 16 vCPUs (AMD EPYC).", "r²SCAN single point with band energies (9 atoms, 375 k-points, bands at 208 k-points): 12 s on 16 vCPUs (AMD EPYC).", "r²SCAN single point with density of states (9 atoms, 196 k-points, 1,568-point k-mesh for the density of states): 8 s on 16 vCPUs (AMD EPYC).", "r²SCAN+SOC single point with density of states (9 atoms, 196 k-points, 1,568-point k-mesh for the density of states): 28 s on 16 vCPUs (AMD EPYC).", "Together these used 23 vCPU-minutes."]}}